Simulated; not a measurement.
{"formula": "CaInF5", "space_group": "C2/c", "property": "point defect", "of": {"defect": "Li on Ca's site"}, "method": {"name": "r²SCAN supercell at one k-point, searched from several starting structures in PBEsol, corrected for its size, and set against HSE06's band edges", "program": "VASP 6.6.1, with our DFT code for the band edges and the permittivity, and pydefect 0.10.1 for the correction", "known_error": "Twenty-four acceptors' levels were 0.26 eV from measured ones on average, and mostly too deep, and localised holes were up to 0.8 eV too deep; formation energies were 0.5 eV off for Schottky and Frenkel pairs, nearly all in halides, and a like calculation of neutral oxygen vacancies was 0.8 eV off."}, "notes": ["Charges from +3 to −1 were calculated, in a supercell of 70 atoms whose images lie 10.4 Å apart. There, at one mean-value k-point, away from Γ, VASP relaxed 17 defect structures with PBEsol, and then, with r²SCAN, the best at each charge that the defect held. A relaxation stops, often at its first step in the second functional, once it is predicted to gain under 4 meV more in the first or 8 meV in the second, and that gain is counted. One that runs out of steps may have up to 50 meV left. The size correction (after Kumagai and Oba) uses a static permittivity of 4.7 to 9.2 by axis.", "The remaining notes are on the crystal's structure and ground state.", "The gap of a halide in r²SCAN is typically 25 to 35% too narrow, by our tests."], "caution": "Some of these results are doubtful; see the notes after them.", "structure": {"cell": {"a": 9.325, "b": 6.735, "c": 7.945, "beta": 115.2}, "sites": [["Ca", "4e", 0, 0.4613, 0.25], ["In", "4a", 0, 0, 0], ["F", "4e", 0, 0.1044, 0.25], ["F", "8f", 0.0122, 0.3052, 0.9661], ["F", "8f", 0.2397, 0.025, 0.6255]], "relaxed_in": "r²SCAN", "starting_structure": "a calculated one, made by putting other elements into a structure from the Materials Project or the Crystallography Open Database and relaxing it with the learned potential PET-OMat"}, "values": {"host_band_gap_eV": 7.37, "stable_charges": [0, -1], "further_charges_may_be_stable": true, "transition_levels": [{"charges": "0/-1", "above_valence_band_eV": 2.99, "below_conduction_band_eV": 4.38, "kind": "hole localised at the defect"}], "formation_energy_with_fermi_level_at_valence_band_top_eV": {"+1": 1.41, "0": 0.88, "-1": 3.88}, "formation_energy_with_fermi_level_in_mid_gap_eV": 0.19, "growth_for_these_energies": {"favours_the_defect": "most", "chemical_potentials_from_elements_at_0_K_eV": {"Li": -5.39, "Ca": -10.55}, "in_equilibrium_with": ["the phases into which the crystal would decompose, in its place", "F₂ gas at 1000 K and 1 bar", "solid CaF₂ from the Materials Project", "solid InF₃ from the Materials Project", "solid LiInF₄ from the Materials Project"]}, "unpaired_electrons": {"0": 1, "-1": 0}, "capture_of_a_carrier": {"charge_before": 0, "captures": "electron", "zero_phonon_line_eV": 4.38, "relaxation_energy_eV": 2.22, "mean_phonon_energy_meV": 34, "huang_rhys_factor": 66.1, "classical_barrier_to_nonradiative_capture_eV": 0.52, "emission_peak_if_radiative_eV": 2.16, "emission_width_at_300_K_eV": 0.85}}, "ground_state": {"method": "r²SCAN", "program": "our DFT code", "energy_above_hull_meV_per_atom": 32, "magnetic_order": "none"}, "notes_on_the_results": {"notes": ["Aligned by the mean electrostatic potential, HSE06's valence-band top lies 1.06 eV below r²SCAN's, and its conduction-band bottom 0.37 eV above r²SCAN's, whose gap is 5.95 eV with the supercell's settings. Unless it is said below, a deep level stays put while those edges move, so its depth changes by that edge's shift.", "At the level (0/−1) the hole is localised on a single F (one with 1 In and 1 Li neighbours). Its energy is taken from the orbital that it empties, in the distorted cell with that orbital filled, since r²SCAN would spread it out, and moves with the valence-band top from r²SCAN to HSE06. It isn't known whether the defect can turn positive, since no starting structure put a second hole into the first one's distortion.", "At a charge of −1, it has 4 F at 2.02 to 2.05 Å, where Ca had 7 F at 2.20 to 2.53 Å (of which 3 F are now 2.72 to 3.37 Å away), and lies 0.5 Å off the site. At a charge of 0 the defect has the localised hole. 98% of its orbital is on one F. The F's bond to Li, of 2.02 Å, lengthens by 0.51 Å, and its bond to In, of 2.02 Å, lengthens by 0.41 Å. The F moves 0.18 Å relative to those neighbours.", "At a charge of +1 it or the atoms near it can rearrange, but the best such structure that was found misses being stable by 0.53 eV where it comes nearest: it has 4 F at 1.77 to 2.54 Å, where Ca had 7 F at 2.20 to 2.53 Å (of which 3 F are now 2.69 to 4.16 Å away), and lies 1.3 Å off the site, and one F atom has moved 1.9 Å off its site, and two F have formed a bond of 1.45 Å.", "These energies put the crystal 32 meV per atom above its competing phases of other formulas, so it is taken as level with them, which narrows the chemical potentials' range or fixes them.", "At a charge of 0 the defect can capture an electron from the conduction-band bottom, which frees 4.38 eV. The atoms then move, by 7.1 amu^½ Å in mass-weighted distance, and give 2.22 eV to phonons, so the emission peaks at 2.16 eV. Of that relaxation, 0.62 eV is the correction for the cell's size, mostly for the ions' polarisation beyond it. The motion and its forces are only those within the cell. By the forces that set off that motion, the phonons' mean energy is 34 meV, and so the Huang–Rhys factor is 66. That makes the band 0.64 eV wide at half its height in the cold, and 0.85 eV at 300 K. The two states' parabolas cross 0.52 eV up, which is the classical barrier to capture without light. Any error in HSE06's gap passes into these energies. Stiff modes rule the phonons' mean energy, so the Huang–Rhys factor is a lower bound. The electron is taken from its band's edge, though by this method it first traps itself in this crystal, by 0.93 eV, which would lower the zero-phonon line by as much. In our tests in GaN, this method's emission peaks were 0.15 to 0.9 eV too low.", "By this method a hole also traps itself in the perfect crystal, by 1.83 eV, so no more than the rest of its depth binds it to the defect.", "F₂ is taken as no richer than at 1000 K and 1 bar, and all else is at 0 K. With the Fermi level less than 3.50 eV below the conduction-band bottom its energy is below zero, so it would form until it had pushed the Fermi level back.", "Only the nearest neighbours are listed, so longer bonds may be left out. HSE06 often makes so wide a gap too narrow, by a few tenths of an eV or, in the widest, by over 2 eV, so levels may lie further from one edge or both than is given, and one just inside the true gap may be missed. The edges' error also passes into the formation energies of charged states, and of those with a shallow or localised carrier.", "Another form of this crystal is 1 meV per atom lower, so this one may be unstable to a distortion that this supercell can't hold."]}, "run_times": {"this_property": ["Our DFT code, r²SCAN single point (14 atoms, 48 k-points): 11 s on 4 vCPUs (Intel Xeon).", "Our DFT code, HSE06 single point with band energies (14 atoms, 30 k-points, bands at 2 k-points): 34 s on 16 vCPUs (AMD EPYC).", "Our DFT code, r²SCAN single point with band energies (14 atoms, 98 k-points, bands at 4 k-points): 17 s on 4 vCPUs (Intel Xeon).", "Our DFT code, r²SCAN DFPT Γ-point phonons, permittivity and Born charges with their ground state (14 atoms, 48 k-points, further k-points of its own for the field's response): 26 s on 16 vCPUs (AMD EPYC).", "pydefect, finite-size charge corrections, 28 runs: 2 to 3 s each on 4 vCPUs, summing to 60 s.", "Its runs, timed or not, include those on the perfect crystal, and any on an element, but not those behind its hull of competing phases."]}}